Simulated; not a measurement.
{"formula": "In3PO4", "space_group": "P6_3", "property": "point defect", "of": {"defect": "interstitial Cu"}, "method": {"name": "HSE06 supercell at one k-point, with the atoms held where r²SCAN left them after a search in PBEsol, and corrected for its size", "program": "VASP 6.6.1, with our DFT code for the band gap and the permittivities, our DFT code for the step to the valence-band top, and pydefect 0.10.1 for the correction", "known_error": "Twelve levels of V to Ni in five semiconductors, none an oxide or halide, lay 0.2 eV too near the valence band on average and up to 0.75. Any check of this hybrid's levels against measurement, here or in the notes, used r²SCAN's step from the supercell's highest filled level to the valence-band top. None was repeated with the hybrid's own step, which is used here. That step is calculated in our DFT code, and is taken to be the same in VASP."}, "notes": ["Charges from +3 to −1 were calculated, in a supercell of 48 atoms whose images lie 9.6 Å apart. There, at one mean-value k-point, away from Γ, VASP relaxed eleven defect structures with PBEsol, and then, with r²SCAN, the best at each charge that the defect held. A relaxation stops, often at its first step in the second functional, once it is predicted to gain under 4 meV more in the first or 8 meV in the second, and that gain is counted. One that runs out of steps may have up to 50 meV left. The size correction (after Kumagai and Oba) uses a static permittivity of 19.4 to 19.8 by axis.", "Only its likeliest places were calculated, so a lower one may have been missed. Only the nearest neighbours are listed, so longer bonds may be left out.", "The remaining notes are on the crystal's structure and ground state.", "The gap of an oxide of Zn, Cd, In or tetravalent Sn in r²SCAN is often half the real one."], "values": {"host_band_gap_eV": 1.18, "stable_charges": [1, -1], "further_charges_may_be_stable": true, "transition_levels": [{"charges": "+1/-1", "above_valence_band_eV": 0.99, "below_conduction_band_eV": 0.19}]}, "structure": {"cell": {"a": 8.324, "c": 4.835}, "sites": [["In", "6c", 0.0871, 0.351, 0], ["P", "2b", "1/3", "2/3", 0.5107], ["O", "2b", "1/3", "2/3", 0.1896], ["O", "6c", 0.1319, 0.5513, 0.6177]], "relaxed_in": "r²SCAN", "starting_structure": "a calculated one, made by putting other elements into a structure from the Materials Project or the Crystallography Open Database and relaxing it with the learned potential PET-OMat"}, "ground_state": {"method": "r²SCAN", "program": "our DFT code", "energy_above_hull_meV_per_atom": 51, "magnetic_order": "none"}, "notes_on_the_results": {"notes": ["VASP then ran HSE06 on three of the defect's structures and on the perfect cell, with the atoms held. Those are the states that were stable in r²SCAN or might become so, with any other spin that lay lowest in PBEsol but that neither of the two could hold, and the hybrid hasn't tested any other charge. The valence-band top is the perfect cell's highest level, moved by HSE06's own step from its k-point to the true top, and the gap of 1.2 eV is HSE06's by our DFT code. The step from the perfect cell's highest filled level to the valence-band top is 0.30 eV, by two HSE06 runs in our DFT code on r²SCAN's structures: the perfect supercell at its one k-point, and the crystal's own cell on a k-mesh. Having only one k-point shifts that level, usually downwards through the exact exchange, and counting the step from it cancels that error.", "As the Fermi level rises through the gap, the defect's charge goes from +1 to −1. (+1/−1) lies 0.99 eV above the valence-band top and 0.19 eV below the conduction-band bottom. It takes more than one electron at once, but there the charge 0 lies 0.08 eV higher, so near that a negative U isn't shown.", "Counting from the valence-band top, the study from r²SCAN's energies, in the same gap, has (+1/−1) at 0.92 eV. Not all of that study's levels are settled. That study's figures are by VASP.", "At a charge of +1, it has 3 In at 2.67 Å. At a charge of −1, it has 6 In at 2.64 to 3.15 Å.", "Where Cu has a partly filled d or f shell, its levels are less sure, since its structures and spins come from semilocal functionals, and a hybrid too can misplace such a shell. At a charge of −1, besides the usual starting structures, one of the structures began with this Cu in the void that it takes at a charge of +1. No such starting structure gave a lower state that holds its charge."]}, "run_times": {"this_property": ["Our DFT code, r²SCAN single point (16 atoms, 45 k-points): 10 s on 4 vCPUs (Intel Xeon).", "Our DFT code, HSE06 single point with band energies (16 atoms, 96 k-points, bands at 4 k-points): 3.0 min on 16 vCPUs (AMD EPYC).", "Our DFT code, r²SCAN single point with band energies (16 atoms, 96 k-points, bands at 4 k-points): 21 s on 4 vCPUs (AMD EPYC).", "Our DFT code, r²SCAN DFPT Γ-point phonons, permittivity and Born charges with their ground state (16 atoms, 96 k-points, further k-points of its own for the field's response): 85 s on 16 vCPUs (AMD EPYC).", "pydefect, finite-size charge corrections, 13 runs: 2 to 4 s each on 4 vCPUs, summing to 32 s.", "Our DFT code, HSE06 single point of the perfect supercell for the step to the valence-band top (48 atoms, 1 k-point): 39 s on 16 vCPUs (Intel Xeon).", "Our DFT code, HSE06 single point with band edges for the step to the valence-band top (16 atoms, 80 k-points): 73 s on 16 vCPUs (Intel Xeon).", "Its runs, timed or not, include those on the perfect crystal, and the semilocal search for the defect's structures."]}}